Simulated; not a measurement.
{"material": "amorphous SiO₂/largely crystalline HfO₂ with an oxide layer of 75% P and 25% Sr", "family": "dipole layers between amorphous silica and largely crystalline hafnia", "design": {"dopant": "Sr", "codopant": "P", "share": 75}, "added_cations_1e14_per_cm2": {"P": 5.44, "Sr": 1.81}, "method": "Learned potentials made this structure. NEP89 quenched the two films, and PET-MAD relaxed them, and then, with every mass set to 25 u, melted the middle of the stack at 5000 K, held it at 3200 K for 4.5 ps, cooled it to 1400 K in 9 ps and then to 100 K, and relaxed it. r²SCAN at 500 eV (PAW, Γ point, dipole correction) then relaxed it for up to 12 steps, towards 0.12 eV/Å. Atoms tagged 0 stayed where the potentials put them, and those tagged 2 moved as one body. The undoped stacks' and crystalline oxides' values were calculated beforehand in the DFT code, with the same PAW files. A threshold shift is the vacuum step of a blank, which is the same stack with a layer of HfO₂, less this stack's. In trials with P alone, no chain of bonds joined the silica to the hafnia in 3 of 16 cells. The shift of such a cell is that of two separate faces with the oxide between them, and not of a bonded gate stack.", "check_against_measurements": "This method missed its check: for six elements, differences between mean shifts were 0.32 V off, where 0.25 was allowed and predicting no change gives 0.44. That supports a large change's direction, and not its size. The other quantities are unchecked. No measured shift was compared for P. Measured with Sr alone, in other stacks: the most negative of five caps of unknown dose (Kirsch et al., Applied Physics Letters, 2008), whose shifts were 0.25 to 0.6 V in size (Sivasubramani et al., VLSI Symposium 2007).", "limits": "There is no silicon channel, gate metal or fixed charge, and the layer was put at the interface by hand. The potentials have no explicit long-range electrostatics. PET-MAD's energies favour large dipoles more than r²SCAN's do, so it probably exaggerates differences between layers. The slab's free faces can set its gap. The melt's height is fixed by an assumed volume for each oxide, which the added thickness mostly repeats.", "note": "This is one small glass. Its step scatters from glass to glass by 0.6 to 1.2 V, depending on the layer, so only the mean of many is a prediction. A state's shares are as the DFT code divides it among the atoms, and another division would give other shares.", "zero_of_the_shifts": "The blank only adds HfO₂ to HfO₂, which should shift nothing, yet its vacuum step lies 0.26 ± 0.05 V from that of the stack with no layer, for an unknown cause. So the zero of these shifts is unsure by about that much, and those from the blank were mostly more negative than the measured ones.", "threshold_shift_of_all_cells_V": {"mean": -0.526, "standard_error": 0.096, "cells": 126, "mean_from_the_stack_with_no_layer": -0.262}, "r2SCAN": {"vacuum_step_hafnia_less_silica_eV": -0.85, "slab_gap_eV": 4.237, "highest_filled_state_shares": {"Si": 0.0, "O": 0.95, "Hf": 0.05, "P": 0.0, "Sr": 0.0}, "lowest_empty_state_shares": {"Si": 0.0, "O": 0.39, "Hf": 0.61, "P": 0.0, "Sr": 0.0}, "threshold_shift_V": -1.232, "largest_force_left_eV_per_angstrom": 0.114, "dopants": {"P": {"effective_coordination_number": 3.88, "oxygen_bond_angstrom": 1.539, "share_of_its_oxygens_on_Si": 0.17, "share_of_its_oxygens_on_Hf": 0.61}, "Sr": {"effective_coordination_number": 5.44, "oxygen_bond_angstrom": 2.53, "share_of_its_oxygens_on_Si": 0.0, "share_of_its_oxygens_on_Hf": 0.6}}, "Si_O_Si_bridges": 46, "oxygens_on_one_Si": 4, "O_O_bonds": 0}, "structure_from_the_learned_potentials": {"cell_angstrom": [10.5, 10.5, 30.0], "elements": "Si Si Si O O Si O Si O O O O O Si O Si O Si O O O Si O O Si O O O O O Si Si Si O Si Si O Si O O O O Si O Si O O O O O Si Si O O O Si Si O O O Si O O Si O O O O O O O O Hf O O O Hf O O O O O O O O O O O Hf Hf O O O O Hf O Hf Hf Hf Hf Hf O O O O Hf O Hf O Hf Hf O O O O Hf O O Hf O Hf Hf Hf O O Hf Hf O Hf Hf O O O O Hf O O O O O O O O O P O O O P O O P O O Sr P O P O O O O P O O Sr O O O", "tags": "1000001001111010101000100000111111001100000110100011111111101111011010001222122122122221111112211121212112121222112111222112211122122121112212211111111111111111111111111", "positions_angstrom": [[4.239, 6.103, 11.882], [4.351, 6.326, 8.827], [2.448, 8.462, 7.978], [2.838, 4.144, 6.138], [7.627, 9.33, 5.28], [5.653, 1.527, 7.727], [5.197, 0.725, 9.034], [7.677, 0.293, 5.975], [6.146, 0.677, 6.408], [5.802, 0.09, 15.643], [9.712, 8.258, 13.556], [3.849, 6.293, 10.337], [3.909, 7.531, 12.605], [7.079, 5.138, 6.08], [7.716, 7.629, 12.092], [1.261, 4.443, 6.388], [2.043, 3.821, 10.371], [0.442, 7.311, 6.329], [4.499, 9.322, 10.74], [1.574, 8.473, 6.595], [0.241, 3.421, 5.587], [9.214, 2.897, 5.903], [8.422, 4.935, 12.139], [8.537, 1.519, 5.244], [8.112, 7.9, 5.91], [5.745, 7.101, 8.669], [7.882, 7.853, 7.531], [10.353, 6.924, 7.78], [9.913, 3.906, 10.141], [8.788, 10.122, 11.859], [0.218, 7.402, 9.391], [9.072, 8.532, 12.012], [7.428, 6.123, 11.563], [0.805, 6.061, 10.044], [7.291, 6.694, 8.52], [4.309, 4.074, 6.816], [5.369, 9.607, 13.231], [6.11, 9.365, 14.626], [3.362, 9.729, 8.326], [4.557, 2.524, 7.129], [8.149, 4.062, 5.519], [8.451, 0.153, 7.392], [8.473, 1.536, 8.261], [9.829, 8.057, 10.624], [3.978, 10.406, 9.643], [7.405, 5.312, 7.672], [1.393, 8.487, 9.214], [3.285, 7.091, 7.892], [7.002, 2.208, 8.331], [9.685, 7.836, 5.476], [4.114, 9.124, 12.311], [9.612, 3.861, 11.744], [7.814, 6.266, 9.978], [3.269, 4.911, 12.464], [9.105, 2.341, 12.063], [9.516, 0.957, 11.268], [2.186, 0.878, 11.796], [9.095, 1.145, 9.715], [0.603, 0.713, 11.516], [4.376, 4.826, 8.251], [2.11, 3.834, 12.005], [5.865, 5.766, 11.932], [2.479, 2.327, 12.486], [0.814, 4.516, 9.577], [0.984, 4.418, 8.008], [2.92, 0.886, 10.348], [2.827, 10.092, 12.599], [9.368, 2.627, 7.501], [4.237, 1.151, 17.285], [7.318, 6.586, 5.346], [1.026, 5.926, 5.75], [5.529, 4.662, 5.891], [1.091, 10.012, 20.716], [3.835, 6.434, 22.934], [6.322, 1.187, 24.693], [3.835, 9.933, 22.935], [6.518, 3.114, 20.68], [6.365, 6.434, 22.736], [1.118, 6.43, 22.757], [2.152, 4.869, 20.249], [6.321, 4.685, 24.69], [3.523, 1.18, 24.754], [9.816, 6.605, 19.367], [8.762, 8.182, 24.756], [1.077, 4.68, 24.713], [6.322, 8.19, 24.686], [9.092, 2.927, 22.941], [7.98, 9.962, 19.174], [6.539, 9.69, 20.557], [6.276, 6.249, 20.656], [5.61, 1.169, 20.988], [10.345, 4.572, 21.06], [5.637, 5.934, 16.641], [6.364, 9.941, 22.732], [2.374, 6.431, 24.336], [9.919, 0.227, 15.497], [0.993, 6.496, 20.612], [8.899, 4.651, 19.53], [10.209, 1.178, 23.236], [8.696, 8.148, 18.524], [7.615, 9.932, 24.321], [1.138, 4.044, 16.488], [1.119, 9.932, 22.755], [5.136, 4.6, 21.154], [9.359, 5.126, 17.348], [2.374, 2.929, 24.336], [10.418, 8.372, 21.181], [10.206, 4.678, 23.239], [5.184, 8.143, 21.09], [7.615, 6.431, 24.323], [2.374, 9.931, 24.337], [9.091, 9.93, 22.939], [7.514, 7.792, 20.157], [3.759, 4.121, 16.859], [6.366, 2.93, 22.733], [1.352, 3.022, 20.384], [6.865, 5.112, 18.886], [8.098, 2.748, 19.568], [7.614, 2.928, 24.322], [3.522, 8.181, 24.752], [4.953, 4.683, 23.217], [4.027, 1.242, 19.427], [4.886, 4.716, 18.27], [1.119, 2.925, 22.754], [3.837, 2.932, 22.937], [3.821, 8.196, 19.373], [2.61, 2.55, 16.639], [2.367, 8.068, 20.722], [4.952, 8.185, 23.215], [4.954, 1.183, 23.216], [2.61, 1.151, 20.845], [1.078, 8.182, 24.713], [8.761, 4.678, 24.754], [10.458, 3.408, 18.632], [10.208, 8.181, 23.238], [7.716, 4.836, 21.171], [0.032, 1.173, 20.973], [2.537, 2.541, 18.746], [1.078, 1.183, 24.713], [8.764, 1.178, 24.755], [4.992, 9.886, 19.301], [9.092, 6.43, 22.944], [3.521, 4.682, 24.751], [4.579, 6.361, 19.343], [5.252, 1.494, 16.122], [9.364, 8.184, 16.238], [9.378, 2.987, 16.263], [1.917, 7.611, 18.142], [5.652, 7.463, 16.728], [4.433, 8.075, 17.368], [0.051, 9.31, 18.574], [10.263, 3.896, 17.105], [5.567, 7.963, 15.245], [1.468, 9.48, 16.43], [8.725, 1.207, 17.702], [0.793, 0.47, 15.972], [2.381, 9.916, 18.811], [1.432, 9.022, 17.908], [1.858, 1.149, 15.127], [0.556, 4.178, 12.486], [4.342, 2.174, 15.136], [7.713, 9.182, 14.588], [8.766, 7.992, 14.85], [0.87, 1.251, 17.301], [6.959, 7.911, 17.395], [7.528, 4.538, 15.646], [6.473, 2.276, 16.574], [8.125, 6.643, 14.697], [5.173, 2.901, 19.147]]}, "structure_after_r2SCAN": {"cell_angstrom": [10.5, 10.5, 30.0], "elements": "Si Si Si O O Si O Si O O O O O Si O Si O Si O O O Si O O Si O O O O O Si Si Si O Si Si O Si O O O O Si O Si O O O O O Si Si O O O Si Si O O O Si O O Si O O O O O O O O Hf O O O Hf O O O O O O O O O O O Hf Hf O O O O Hf O Hf Hf Hf Hf Hf O O O O Hf O Hf O Hf Hf O O O O Hf O O Hf O Hf Hf Hf O O Hf Hf O Hf Hf O O O O Hf O O O O O O O O O P O O O P O O P O O Sr P O P O O O O P O O Sr O O O", "tags": "1000001001111010101000100000111111001100000110100011111111101111011010001222122122122221111112211121212112121222112111222112211122122121112212211111111111111111111111111", "positions_angstrom": [[4.218, 6.119, 11.888], [4.351, 6.326, 8.827], [2.448, 8.462, 7.978], [2.838, 4.144, 6.138], [7.627, 9.33, 5.28], [5.653, 1.527, 7.727], [5.196, 0.733, 9.035], [7.677, 0.293, 5.975], [6.146, 0.677, 6.408], [5.876, 0.029, 15.464], [9.738, 8.192, 13.384], [3.853, 6.283, 10.335], [3.882, 7.555, 12.577], [7.079, 5.138, 6.08], [7.664, 7.673, 11.987], [1.261, 4.443, 6.388], [2.031, 3.854, 10.36], [0.442, 7.311, 6.329], [4.446, 9.288, 10.665], [1.574, 8.473, 6.595], [0.241, 3.421, 5.587], [9.214, 2.897, 5.903], [8.391, 4.936, 12.138], [8.537, 1.519, 5.244], [8.112, 7.9, 5.91], [5.745, 7.101, 8.669], [7.882, 7.853, 7.531], [10.353, 6.924, 7.78], [9.894, 3.923, 10.127], [8.765, 10.144, 11.812], [0.216, 7.411, 9.364], [9.035, 8.553, 11.9], [7.399, 6.132, 11.551], [0.772, 6.077, 10.051], [7.291, 6.694, 8.52], [4.309, 4.074, 6.816], [5.401, 9.669, 13.032], [6.142, 9.333, 14.401], [3.362, 9.729, 8.326], [4.557, 2.524, 7.129], [8.149, 4.062, 5.519], [8.451, 0.153, 7.392], [8.473, 1.536, 8.261], [9.766, 8.095, 10.51], [3.959, 10.428, 9.627], [7.405, 5.312, 7.672], [1.403, 8.482, 9.215], [3.285, 7.091, 7.892], [7.002, 2.208, 8.331], [9.685, 7.836, 5.476], [4.088, 9.133, 12.237], [9.596, 3.877, 11.728], [7.799, 6.224, 9.97], [3.243, 4.941, 12.471], [9.084, 2.36, 12.049], [9.514, 0.98, 11.261], [2.18, 0.906, 11.791], [9.106, 1.163, 9.704], [0.597, 0.742, 11.501], [4.376, 4.826, 8.251], [2.096, 3.866, 11.99], [5.847, 5.772, 11.96], [2.479, 2.365, 12.444], [0.797, 4.535, 9.573], [0.984, 4.418, 8.008], [2.917, 0.914, 10.337], [2.811, 10.094, 12.551], [9.368, 2.627, 7.501], [4.116, 1.09, 16.86], [7.318, 6.586, 5.346], [1.026, 5.926, 5.75], [5.529, 4.662, 5.891], [0.953, 9.917, 20.249], [3.705, 6.328, 22.474], [6.192, 1.081, 24.233], [3.705, 9.827, 22.475], [6.388, 3.014, 20.223], [6.234, 6.328, 22.276], [0.987, 6.324, 22.297], [2.034, 4.76, 19.792], [6.191, 4.579, 24.23], [3.393, 1.074, 24.294], [9.721, 6.475, 18.93], [8.632, 8.075, 24.296], [0.947, 4.574, 24.253], [6.192, 8.084, 24.226], [8.962, 2.821, 22.481], [7.906, 9.893, 18.793], [6.427, 9.594, 20.123], [6.148, 6.149, 20.206], [5.467, 1.067, 20.544], [10.22, 4.449, 20.606], [5.556, 5.823, 16.213], [6.234, 9.835, 22.272], [2.244, 6.325, 23.876], [9.81, 0.161, 15.014], [0.882, 6.377, 20.168], [8.77, 4.525, 19.082], [10.079, 1.072, 22.776], [8.643, 8.071, 18.192], [7.485, 9.826, 23.861], [1.008, 3.966, 16.064], [0.989, 9.826, 22.295], [5.008, 4.504, 20.696], [9.202, 5.002, 16.909], [2.244, 2.823, 23.876], [10.274, 8.272, 20.71], [10.076, 4.572, 22.779], [5.048, 8.042, 20.626], [7.485, 6.325, 23.863], [2.244, 9.825, 23.877], [8.961, 9.823, 22.479], [7.403, 7.703, 19.776], [3.668, 4.009, 16.365], [6.236, 2.824, 22.273], [1.22, 2.923, 19.941], [6.721, 4.97, 18.464], [7.965, 2.632, 19.102], [7.484, 2.822, 23.862], [3.392, 8.075, 24.292], [4.823, 4.577, 22.757], [3.902, 1.13, 18.995], [4.768, 4.601, 17.819], [0.989, 2.819, 22.294], [3.707, 2.826, 22.477], [3.722, 8.102, 18.915], [2.482, 2.482, 16.222], [2.23, 7.964, 20.229], [4.822, 8.079, 22.755], [4.824, 1.077, 22.756], [2.471, 1.051, 20.393], [0.948, 8.076, 24.253], [8.631, 4.572, 24.294], [10.333, 3.305, 18.186], [10.078, 8.075, 22.778], [7.595, 4.734, 20.717], [-0.107, 1.066, 20.531], [2.41, 2.452, 18.295], [0.948, 1.076, 24.253], [8.634, 1.071, 24.295], [4.906, 9.794, 18.841], [8.962, 6.324, 22.484], [3.391, 4.576, 24.291], [4.452, 6.256, 18.876], [5.172, 1.432, 15.743], [9.345, 8.133, 16.032], [9.269, 2.887, 15.795], [1.834, 7.544, 17.628], [5.606, 7.346, 16.348], [4.371, 7.977, 16.934], [0.005, 9.24, 18.189], [10.128, 3.79, 16.667], [5.593, 7.886, 14.879], [1.35, 9.438, 15.983], [8.496, 1.098, 17.185], [0.658, 0.412, 15.546], [2.32, 9.842, 18.339], [1.352, 8.957, 17.455], [1.716, 1.116, 14.71], [0.536, 4.198, 12.469], [4.315, 1.973, 14.647], [7.738, 9.14, 14.382], [8.763, 7.941, 14.643], [0.7, 1.17, 16.88], [6.892, 7.765, 17.066], [7.418, 4.426, 15.147], [6.321, 2.314, 16.21], [8.115, 6.604, 14.478], [5.026, 2.794, 18.714]]}, "run_times": ["melt and quench of 2 cells with the learned potential PET-MAD, 64 runs (169 atoms): 3,320 to 8,867 s each on 4 vCPUs (AMD EPYC).", "r²SCAN relaxation, 127 runs (169 atoms): 142 to 1,340 s each on 16 vCPUs (AMD EPYC, Intel Xeon).", "HSE06 single point, 4 runs (169 atoms): 420 to 1,516 s each on 16 vCPUs (AMD EPYC, Intel Xeon)."]}